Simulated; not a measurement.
{"molecule": "VH(NHMe)3", "what": "How hydridotris(methylamido)vanadium ionises, takes up an electron and breaks into ions, in the gas", "formula": "C3H13N3V", "ligands": {"NHMe": "methylamido"}, "about": "Each species is calculated as one molecule in vacuum, in its lowest form found. Molecules are chosen to fill series, and some have never been made.", "series": ["The ions of MH(NHMe)3, in the gas", "The ions of VHX3, in the gas", "The ions of VH₄₋ₙ(NHMe)ₙ, in the gas", "Ions by the loss of H from MH(NHMe)3, in the gas", "Ions by the loss of H from VHX3, in the gas", "Ions by the loss of NHMe from MH(NHMe)3, in the gas", "Ions by the loss of X from VHX3, in the gas"], "method": {"program": "PySCF 2.15.1, with density fitting. Our own code converges most of its orbitals, by direct minimisation, moves the atoms, and does some of its sums in a faster order.", "structures": "Relaxed in ωB97X-D3(BJ) and def2-TZVP (def2-SVP on C and H past 12 atoms), with core potentials beyond Kr, and with diffuse s and p functions for an anion. Differences of its forces gave the harmonic vibrations. Hirshfeld's charges and spins rest on spherical, spin-restricted Hartree–Fock atoms in their ground configurations, with fractional fillings.", "search": "A neutral's shapes, conformers and spins were searched with the learned potential OrbMol-v2, and then with DFT. Each ion was relaxed in its likely spins, first in def2-SVP, from the neutral's structure, from forms that the potential proposed and, with up to 8 atoms, from stretched and bent ones. It's the lowest form that any start reached, even if its bonds changed. Other isomers weren't searched for, and may lie lower. For VH(NHMe)2⁺, a low form with other bonds that the search had passed over was then tried in ωB97M-V. Whatever its spin, such a further form is given only if, with the shared terms, it's over 0.05 eV below the first in ωB97M-V, and below it in another functional too.", "energies": "Differences of single points on those structures, with all electrons and scalar relativity (X2C), in x2c-TZVPPall with diffuse s, p and d functions (on H, x2c-TZVPall with a diffuse s). Each electronic state is the lowest found in ωB97X-D3(BJ), and the other methods start from it. Open shells are unrestricted, and so is a singlet where that was found to lower it. The main method is ωB97M-V, whose VV10 term is added after convergence, and B2GP-PLYP is a double hybrid. Each species has the spin that is lowest in ωB97M-V, unless all three other functionals put another lower. PBE0, and r²SCAN more so, tend to spread a hole or an extra electron too widely, which makes such ions too stable. An anion counts only if it holds its electron, in ωB97M-V and at its own structure, since the energy of one that doesn't depends on the basis.", "CCSD(T)": "On BHandHLYP's determinant of the same state, in x2c-QZVPPall with diffuse s to f functions (on H, x2c-TZVPPall with diffuse s and p). The empty orbitals are cut to the natural ones with fillings over about 10⁻⁴, and MP2 adds the rest. The valence is correlated, with the outer core of groups 1 to 12 and the filled d shell of groups 13 and 14. It isn't extrapolated to a complete basis.", "shared_terms": "Every method's value includes the same spin–orbit shift, from two-component X2C with Boettger's screening, in a split-valence basis, with 30% exact and 70% non-collinear Slater exchange, whose spin part is scaled where a transition metal's spin would otherwise change. In tests that scaling itself lowered a state by up to 0.14 eV (2% of an ionisation energy), and which states had it isn't recorded. The shift can also miss much of a degenerate level's lowering, which matters most in small radicals of heavy metals. Adiabatic values and thresholds are for 0 K, with the same unscaled zero-point energies. Vertical ones have none. An affinity is positive where the anion lies below the neutral.", "neutrals_whose_search_was_refined_in_PBE0-D3(BJ)_in_dft": ["VH(NHMe)3", "V(NHMe)3", "NHMe"]}, "checks_against_measurements": ["On 24 measured vertical ionisation energies of transition metals' compounds (d⁰ and d¹⁰ halides and oxides, metallocenes and two carbonyls), ωB97M-V is off by a mean of 0.22 eV (2.3%), which passes the limit of 5% that was set beforehand, as do its trends. It had no case like this one, so this counts as unchecked.", "On 23 measured adiabatic ionisation energies of transition metals' compounds (small oxides, carbonyls, Cp compounds and three monofluorides), ωB97M-V is off by a mean of 0.22 eV (2.9%), which passes the limit of 5% that was set beforehand, as do its trends. It had no case like this one, so this counts as unchecked.", "On 36 measured adiabatic electron affinities of transition metals' compounds (mostly oxides and carbonyls, with only two halides), ωB97M-V is off by a mean of 0.20 eV (9.8%), which passes the limit of 12% that was set beforehand, as do its trends. It had no case like this one, so this counts as unchecked.", "On 14 measured vertical detachment energies (two thirds of them of metal halides' closed-shell anions), ωB97M-V is off by a mean of 0.13 eV (2.7%), but that is too few to judge. It gave no value for 1 more. Its mean signed error is -2.0%, and its largest is 0.22 eV. Its differences between related molecules are 17% off, and 5 of the 5 that are clearly not zero have the right sign. The other methods' mean errors are PBE0-D3(BJ) 11.1% on 14, r²SCAN-D4 15.0% on 14, B2GP-PLYP-D3(BJ) 5.4% on 14, CCSD(T) 1.2% on 14.", "On 16 measured thresholds of dissociative ionisation (of halomethanes, three hydrides and three carbonyls), ωB97M-V is off by a mean of 0.25 eV (2.1%), which passes the limit of 3% that was set beforehand, as do its trends. It had no case like this one, so this counts as unchecked.", "Vertical affinities and the other thresholds have no check of their own."], "check_of_the_search": "120 of these molecules, of up to 25 atoms, were drawn at random and calculated again from other starts, with twice the search. Of 63 main-group ones, 59 kept their ionisation energies and adiabatic affinity within 0.05 eV (about 0.5% of an ionisation energy), and in 1 a value changed by over 0.2 eV or only one search found the ion. Of 57 with a transition metal, 54 kept their ionisation energies and adiabatic affinity within 0.05 eV (about 0.5% of an ionisation energy), and in none a value changed by over 0.2 eV or only one search found the ion.", "check_in_a_second_code": "Psi4 1.11 repeated ωB97M-V's single points for 56 small molecules drawn at random, from its own first guess and with no search for the electronic state. Of 99 adiabatic ionisation energies and affinities, 88 agree within 0.02 eV (about 0.2% of an ionisation energy, or 1% of an affinity), and 9 differ by over 0.1 eV. In 8 of those Psi4's total energies are the higher, as they would be if it stopped in a higher state. The median difference is 0.3 meV. ", "doubts": ["Some of these results are doubtful; see the notes after them."], "ionisation": {"vertical_ionisation_energy": {"eV": {"ωB97M-V": 7.23, "PBE0-D3(BJ)": 7.08, "r²SCAN-D4": 6.67, "B2GP-PLYP-D3(BJ)": 6.43, "CCSD(T)": 6.75}, "agreement": "They agree on its sign, and span 0.80 eV (11% of ωB97M-V's).", "of_which_eV": {"spin–orbit": 0.0}}, "adiabatic_ionisation_energy": {"eV": {"ωB97M-V": 6.53, "PBE0-D3(BJ)": 6.4, "r²SCAN-D4": 6.05, "B2GP-PLYP-D3(BJ)": 5.78, "CCSD(T)": 6.08}, "agreement": "They agree on its sign, and span 0.75 eV (11% of ωB97M-V's).", "of_which_eV": {"zero-point": 0.08, "spin–orbit": 0.0}}, "the_ion's_relaxation_from_the_neutral's_structure_in_ωB97M-V_eV": -0.77, "the_orbital_that_is_emptied_in_ωB97M-V": {"percent_on": {"V 3d": 89}, "rms_radius_Å": 1.1, "without_that_electron_it_is_a": "singlet"}}, "attachment": {"adiabatic_electron_affinity": {"eV": {"ωB97M-V": 1.02, "PBE0-D3(BJ)": 0.81, "r²SCAN-D4": 0.58, "B2GP-PLYP-D3(BJ)": 0.59, "CCSD(T)": 0.71}, "agreement": "They agree on its sign, and span 0.44 eV (43% of ωB97M-V's).", "of_which_eV": {"zero-point": 0.12, "spin–orbit": 0.0}}, "anion's_vertical_detachment_energy": {"eV": {"ωB97M-V": 1.61, "PBE0-D3(BJ)": 1.38, "r²SCAN-D4": 1.07, "B2GP-PLYP-D3(BJ)": 1.18, "CCSD(T)": 1.27}, "agreement": "They agree on its sign, and span 0.54 eV (34% of ωB97M-V's).", "of_which_eV": {"spin–orbit": 0.0}}, "the_extra_electron's_orbital_in_the_relaxed_anion_in_ωB97M-V": {"percent_on": {"V 3d": 80, "N 2p": 13}, "rms_radius_Å": 1.3, "without_that_electron_it_is_a": "doublet"}, "notes": ["At the neutral's structure, VH(NHMe)3⁻ isn't bound in these calculations, so no vertical affinity is given."]}, "breaking": {"a_threshold_is": "The least energy that an electron has to bring, for two parts at rest in their lowest forms. An ion can appear later than that, since no barrier or rate of breaking is calculated, and attachment happens only at the molecule's resonances, which aren't calculated either. A negative threshold means that the step gives out energy. To break a bond into neutrals or an ion pair, an electron usually has to excite the molecule first, which can take several eV more than the energy given. Only the breaks that are listed were calculated, and another, such as one within a ligand or the loss of H2 or HX, may need less.", "breaks": [{"parts": [{"species": "V(NHMe)3", "name": "tris(methylamido)vanadium", "spins": {"V(NHMe)3": "triplet", "V(NHMe)3⁺": "doublet", "V(NHMe)3⁻": "quartet"}, "in_ωB97M-V_eV": {"adiabatic ionisation energy": 6.34, "adiabatic electron affinity": 0.48}}, {"species": "H", "name": "hydrogen atom", "spins": {"H": "doublet", "H⁺": "singlet", "H⁻": "singlet"}, "in_ωB97M-V_eV": {"adiabatic ionisation energy": 13.45, "adiabatic electron affinity": 0.76}}], "thresholds": [{"bond dissociation energy at 0 K": "VH(NHMe)3 → V(NHMe)3 + H", "eV": {"ωB97M-V": 2.37, "PBE0-D3(BJ)": 2.32, "r²SCAN-D4": 2.57, "B2GP-PLYP-D3(BJ)": 2.58, "CCSD(T)": 2.59}, "agreement": "They agree on its sign, and span 0.27 eV (11% of ωB97M-V's).", "of_which_eV": {"zero-point": -0.19, "spin–orbit": 0.0}}, {"dissociative ionisation": "e⁻ + VH(NHMe)3 → V(NHMe)3⁺ + H + 2 e⁻", "eV": {"ωB97M-V": 8.71, "PBE0-D3(BJ)": 8.5, "r²SCAN-D4": 8.42, "B2GP-PLYP-D3(BJ)": 8.44, "CCSD(T)": 8.61}, "agreement": "They agree on its sign, and span 0.29 eV (3% of ωB97M-V's).", "of_which_eV": {"zero-point": -0.15, "spin–orbit": 0.0}, "dissociation_energy_of_VH(NHMe)3⁺_into_these_in_ωB97M-V_eV": 2.17}, {"dissociative ionisation": "e⁻ + VH(NHMe)3 → V(NHMe)3 + H⁺ + 2 e⁻", "eV": {"ωB97M-V": 15.82, "PBE0-D3(BJ)": 15.96, "r²SCAN-D4": 16.18, "B2GP-PLYP-D3(BJ)": 16.15, "CCSD(T)": 16.19}, "agreement": "They agree on its sign, and span 0.37 eV (2% of ωB97M-V's).", "of_which_eV": {"zero-point": -0.19, "spin–orbit": 0.0}, "dissociation_energy_of_VH(NHMe)3⁺_into_these_in_ωB97M-V_eV": 9.29}, {"dissociative attachment": "e⁻ + VH(NHMe)3 → V(NHMe)3⁻ + H", "eV": {"ωB97M-V": 1.89, "PBE0-D3(BJ)": 1.91, "r²SCAN-D4": 2.31, "B2GP-PLYP-D3(BJ)": 2.21, "CCSD(T)": 2.23}, "agreement": "They agree on its sign, and span 0.42 eV (22% of ωB97M-V's).", "of_which_eV": {"zero-point": -0.31, "spin–orbit": 0.0}, "dissociation_energy_of_VH(NHMe)3⁻_into_these_in_ωB97M-V_eV": 2.91}, {"dissociative attachment": "e⁻ + VH(NHMe)3 → V(NHMe)3 + H⁻", "eV": {"ωB97M-V": 1.61, "PBE0-D3(BJ)": 1.74, "r²SCAN-D4": 1.89, "B2GP-PLYP-D3(BJ)": 2.07, "CCSD(T)": 1.86}, "agreement": "They agree on its sign, and span 0.46 eV (29% of ωB97M-V's).", "of_which_eV": {"zero-point": -0.19, "spin–orbit": 0.0}, "dissociation_energy_of_VH(NHMe)3⁻_into_these_in_ωB97M-V_eV": 2.62}, {"ion pair": "e⁻ + VH(NHMe)3 → V(NHMe)3⁺ + H⁻ + e⁻", "eV": {"ωB97M-V": 7.95, "PBE0-D3(BJ)": 7.92, "r²SCAN-D4": 7.74, "B2GP-PLYP-D3(BJ)": 7.93, "CCSD(T)": 7.88}, "agreement": "They agree on its sign, and span 0.21 eV (3% of ωB97M-V's).", "of_which_eV": {"zero-point": -0.15, "spin–orbit": 0.0}}]}, {"parts": [{"species": "VH(NHMe)2", "name": "hydridobis(methylamido)vanadium", "spins": {"VH(NHMe)2": "triplet", "VH(NHMe)2⁺": "doublet", "VH(NHMe)2⁻": "quartet"}, "in_ωB97M-V_eV": {"adiabatic ionisation energy": 7.03, "adiabatic electron affinity": 0.72}}, {"species": "NHMe", "name": "methylaminyl radical", "spins": {"NHMe": "doublet", "NHMe⁺": "singlet", "NHMe⁻": "singlet"}, "in_ωB97M-V_eV": {"adiabatic ionisation energy, to NHMe⁺ (rearranged)": 5.94, "adiabatic electron affinity": 0.39}, "notes": ["NHMe⁺ has 1 stretched or broken C–H bond (2.00 Å) and 1 new N–H contact at a bonding distance (1.02 Å).", "In the search's def2-SVP, the lowest form with the neutral's bonds is a triplet 3.9 eV higher, which may not be a minimum."]}], "thresholds": [{"bond dissociation energy at 0 K": "VH(NHMe)3 → VH(NHMe)2 + NHMe", "eV": {"ωB97M-V": 3.0, "PBE0-D3(BJ)": 3.02, "r²SCAN-D4": 3.2, "B2GP-PLYP-D3(BJ)": 3.36, "CCSD(T)": 3.4}, "agreement": "They agree on its sign, and span 0.40 eV (13% of ωB97M-V's).", "of_which_eV": {"zero-point": -0.17, "spin–orbit": 0.0}}, {"dissociative ionisation": "e⁻ + VH(NHMe)3 → VH(NHMe)2⁺ + NHMe + 2 e⁻", "eV": {"ωB97M-V": 10.02, "PBE0-D3(BJ)": 9.92, "r²SCAN-D4": 9.82, "B2GP-PLYP-D3(BJ)": 10.16, "CCSD(T)": 10.14}, "agreement": "They agree on its sign, and span 0.34 eV (3% of ωB97M-V's).", "of_which_eV": {"zero-point": -0.11, "spin–orbit": 0.0}, "dissociation_energy_of_VH(NHMe)3⁺_into_these_in_ωB97M-V_eV": 3.49}, {"dissociative ionisation": "e⁻ + VH(NHMe)3 → VH(NHMe)2 + NHMe⁺ (rearranged) + 2 e⁻", "eV": {"ωB97M-V": 8.94, "PBE0-D3(BJ)": 9.11, "r²SCAN-D4": 9.39, "B2GP-PLYP-D3(BJ)": 9.32, "CCSD(T)": 9.36}, "agreement": "They agree on its sign, and span 0.45 eV (5% of ωB97M-V's).", "of_which_eV": {"zero-point": -0.02, "spin–orbit": 0.0}, "dissociation_energy_of_VH(NHMe)3⁺_into_these_in_ωB97M-V_eV": 2.4}, {"dissociative attachment": "e⁻ + VH(NHMe)3 → VH(NHMe)2⁻ + NHMe", "eV": {"ωB97M-V": 2.28, "PBE0-D3(BJ)": 2.35, "r²SCAN-D4": 2.67, "B2GP-PLYP-D3(BJ)": 2.77, "CCSD(T)": 2.78}, "agreement": "They agree on its sign, and span 0.50 eV (22% of ωB97M-V's).", "of_which_eV": {"zero-point": -0.27, "spin–orbit": 0.0}, "dissociation_energy_of_VH(NHMe)3⁻_into_these_in_ωB97M-V_eV": 3.3}, {"dissociative attachment": "e⁻ + VH(NHMe)3 → VH(NHMe)2 + NHMe⁻", "eV": {"ωB97M-V": 2.61, "PBE0-D3(BJ)": 2.75, "r²SCAN-D4": 2.94, "B2GP-PLYP-D3(BJ)": 3.0, "CCSD(T)": 2.96}, "agreement": "They agree on its sign, and span 0.39 eV (15% of ωB97M-V's).", "of_which_eV": {"zero-point": -0.22, "spin–orbit": 0.0}, "dissociation_energy_of_VH(NHMe)3⁻_into_these_in_ωB97M-V_eV": 3.63}, {"ion pair": "e⁻ + VH(NHMe)3 → VH(NHMe)2⁻ + NHMe⁺ (rearranged) + e⁻", "eV": {"ωB97M-V": 8.22, "PBE0-D3(BJ)": 8.45, "r²SCAN-D4": 8.87, "B2GP-PLYP-D3(BJ)": 8.73, "CCSD(T)": 8.74}, "agreement": "They agree on its sign, and span 0.65 eV (8% of ωB97M-V's).", "of_which_eV": {"zero-point": -0.13, "spin–orbit": 0.0}}]}], "notes": ["In ωB97M-V the lowest dissociative ionisation here is e⁻ + VH(NHMe)3 → V(NHMe)3⁺ + H + 2 e⁻, at 8.71 eV. It's the lowest in the other methods too.", "In ωB97M-V the lowest dissociative attachment here is e⁻ + VH(NHMe)3 → V(NHMe)3 + H⁻, at 1.61 eV. It's the lowest in the other methods too."]}, "structures": [{"species": "VH(NHMe)3", "spin": "doublet", "⟨S²⟩_in_ωB97M-V": 0.76, "in_ωB97X-D3(BJ)": {"parts": [{"part": "V", "count": 1, "Hirshfeld_charge_e": 0.39, "Hirshfeld_spin": 1.0}, {"part": "H", "count": 1, "distances_Å": {"V–H": 1.653}, "Hirshfeld_charge_e": -0.15, "Hirshfeld_spin": -0.01}, {"part": "NHMe", "count": 1, "distances_Å": {"V–N": 1.828}, "Hirshfeld_charge_e": -0.06, "Hirshfeld_spin": -0.01}, {"part": "NHMe", "count": 2, "distances_Å": {"V–N": 1.837}, "Hirshfeld_charge_e": -0.09, "Hirshfeld_spin": -0.01}], "angles_degrees": {"H–V–N": [105, 107, 108], "N–V–N": [109, 118]}, "zero_point_energy_eV": 4.581, "atoms_Å": "V 0.000 0.000 0.000; H 0.041 1.468 -0.758; C 2.170 -1.533 -1.161; N 0.755 -1.201 -1.152; H 2.352 -2.604 -0.957; H 2.651 -1.279 -2.122; H 2.694 -0.956 -0.380; H 0.227 -1.658 -1.884; C 0.190 0.858 2.827; N 0.751 0.186 1.666; H 0.057 0.169 3.680; H -0.800 1.265 2.571; H 0.818 1.702 3.162; H 1.643 -0.253 1.867; C -2.384 -1.563 0.801; N -1.776 -0.399 0.183; H -3.054 -2.103 0.107; H -1.596 -2.267 1.111; H -2.968 -1.304 1.704; H -2.448 0.296 -0.125"}}, {"species": "VH(NHMe)3⁺", "spin": "singlet", "spins_relaxed": ["singlet", "triplet"], "starts_relaxed": {"by the learned potential": 36, "by DFT": 4}, "in_ωB97X-D3(BJ)": {"parts": [{"part": "V", "count": 1, "Hirshfeld_charge_e": 0.52}, {"part": "H", "count": 1, "distances_Å": {"V–H": 1.59}, "Hirshfeld_charge_e": -0.06}, {"part": "NHMe", "count": 3, "distances_Å": {"V–N": 1.763}, "Hirshfeld_charge_e": 0.18}], "angles_degrees": {"H–V–N": [99], "N–V–N": [118]}, "zero_point_energy_eV": 4.661, "atoms_Å": "V 0.000 0.000 0.000; H -0.283 -1.556 -0.172; C 2.709 -0.082 -0.986; N 1.283 0.179 -1.195; H 3.043 -0.915 -1.621; H 3.298 0.818 -1.218; H 2.893 -0.356 0.063; H 1.046 0.376 -2.166; C -2.108 0.866 -1.767; N -1.598 0.616 -0.417; H -2.958 0.202 -1.985; H -2.427 1.915 -1.865; H -1.322 0.672 -2.511; H -2.305 0.721 0.308; C -0.448 0.066 2.849; N 0.460 0.006 1.702; H -0.375 -0.856 3.444; H -0.205 0.933 3.481; H -1.487 0.170 2.504; H 1.431 -0.154 1.963"}}, {"species": "VH(NHMe)3⁻", "spin": "triplet", "⟨S²⟩_in_ωB97M-V": 2.01, "spins_relaxed": ["singlet", "triplet"], "electronic_energies_of_other_low_spins_over_this_one_eV": {"singlet": {"ωB97M-V": 0.5, "PBE0-D3(BJ)": 0.52, "r²SCAN-D4": 0.58, "B2GP-PLYP-D3(BJ)": 0.55, "note": "This is a mixture of spins (⟨S²⟩ is 0.99 in ωB97M-V), so the pure singlet's gap may differ much. It's probably about twice as large."}}, "starts_relaxed": {"by the learned potential": 64, "by DFT": 6}, "in_ωB97X-D3(BJ)": {"parts": [{"part": "V", "count": 1, "Hirshfeld_charge_e": 0.22, "Hirshfeld_spin": 1.86}, {"part": "H", "count": 1, "distances_Å": {"V–H": 1.756}, "Hirshfeld_charge_e": -0.25, "Hirshfeld_spin": 0.01}, {"part": "NHMe", "count": 1, "distances_Å": {"V–N": 1.953}, "Hirshfeld_charge_e": -0.32, "Hirshfeld_spin": 0.04}, {"part": "NHMe", "count": 2, "distances_Å": {"V–N": 1.934}, "Hirshfeld_charge_e": -0.32, "Hirshfeld_spin": 0.04}], "angles_degrees": {"H–V–N": [99, 100, 122], "N–V–N": [106, 108, 123]}, "zero_point_energy_eV": 4.456, "atoms_Å": "V 0.000 0.000 0.000; H -1.464 0.134 0.960; C 1.175 -2.813 -0.011; N 0.585 -1.710 -0.739; H 1.976 -3.336 -0.581; H 0.450 -3.596 0.305; H 1.642 -2.428 0.912; H 0.152 -2.033 -1.598; C 2.757 0.570 1.113; N 1.328 0.495 1.316; H 3.347 0.123 1.945; H 3.026 0.002 0.204; H 3.148 1.603 0.968; H 1.038 0.977 2.158; C 0.338 1.595 -2.560; N -0.505 1.141 -1.479; H -0.120 1.467 -3.567; H 1.272 1.005 -2.570; H 0.642 2.664 -2.485; H -1.367 1.668 -1.419"}}], "notes_on_the_results": {"doubts": ["ωB97M-V is 0.51 eV from CCSD(T) for e⁻ + VH(NHMe)3 → VH(NHMe)2⁻ + NHMe⁺ (rearranged) + e⁻ (and over 0.35 eV for the adiabatic ionisation energy, the vertical ionisation energy and 5 more thresholds), so the main value is unsure.", "CCSD(T) is unsure, since its triples move it by 0.82 eV for e⁻ + VH(NHMe)3 → VH(NHMe)2⁻ + NHMe (and over 0.6 eV for the anion's vertical detachment energy, the adiabatic ionisation energy, the vertical ionisation energy and 3 more thresholds).", "In the reference determinant of B2GP-PLYP-D3(BJ), VH(NHMe)2⁺ is a mixture of spins (⟨S²⟩ is 1.09, against 0.75 for a pure doublet), which makes B2GP-PLYP-D3(BJ) less sure.", "In the reference determinant of B2GP-PLYP-D3(BJ), VH(NHMe)3 at the anion's structure is a mixture of spins (⟨S²⟩ is 0.90, against 0.75 for a pure doublet), which makes B2GP-PLYP-D3(BJ) less sure."]}, "run_times": ["ωB97X-D3(BJ) relaxations of a neutral species, with its vibrations, and its single points in four functionals and with spin–orbit coupling, and its ions at that structure, its Hartree–Fock orbitals and its dipole in small fields, in PySCF, 2 runs (19 to 20 atoms): 2,359 to 3,115 s each on 8 vCPUs (AMD EPYC).", "CCSD(T) in a quadruple-zeta basis, in PySCF, 9 runs (19 to 20 atoms): 1,757 to 12,906 s each on 32 vCPUs (AMD EPYC, Intel Xeon).", "search over the ions' shapes, conformers and spins, with the learned potential OrbMol-v2, 4 runs (6 to 20 atoms): 38 to 138 s each on 4 vCPUs (AMD EPYC).", "ωB97X-D3(BJ) relaxations of a cation, with its vibrations, and its single points in four functionals and with spin–orbit coupling, in PySCF, 2 runs (19 to 20 atoms): 1,065 to 1,558 s each on 8 vCPUs (AMD EPYC).", "ωB97X-D3(BJ) relaxations of an anion, with its vibrations, and its single points in four functionals and with spin–orbit coupling, in PySCF, 2 runs (19 to 20 atoms): 1,957 to 3,007 s each on 8 vCPUs (AMD EPYC).", "CCSD(T) in a quadruple-zeta basis, in PySCF, with no result as it passed its time limit: 21,604 s on 32 vCPUs (AMD EPYC).", "CCSD(T) in a quadruple-zeta basis, in PySCF (20 atoms): 10,102 s on 60 vCPUs (Intel Xeon).", "ωB97X-D3(BJ) relaxations of a neutral species, with its vibrations, and its single points in four functionals and with spin–orbit coupling, and its ions at that structure, its Hartree–Fock orbitals and its dipole in small fields, in PySCF, 3 runs (1 to 14 atoms): 6 to 2,313 s each on 4 vCPUs (AMD EPYC).", "CCSD(T) in a quadruple-zeta basis, in PySCF, 6 runs (1 to 6 atoms): 4 to 38 s each on 4 vCPUs (AMD EPYC).", "ωB97X-D3(BJ) relaxations of a cation, with its vibrations, and its single points in four functionals and with spin–orbit coupling, in PySCF, 3 runs (1 to 14 atoms): 4 to 1,059 s each on 4 vCPUs (AMD EPYC).", "ωB97X-D3(BJ) relaxations of an anion, with its vibrations, and its single points in four functionals and with spin–orbit coupling, in PySCF, 3 runs (1 to 14 atoms): 4 to 1,597 s each on 4 vCPUs (AMD EPYC).", "search over shapes, conformers and spins, with the learned potential OrbMol-v2 (14 atoms): 85 s on 4 vCPUs (AMD EPYC).", "CCSD(T) in a quadruple-zeta basis, in PySCF, 5 runs (14 atoms): 1,301 to 4,341 s each on 16 vCPUs (AMD EPYC, Intel Xeon).", "ωB97X-D3(BJ) relaxations of a cation, with a single point in ωB97M-V, in PySCF (14 atoms): 88 s on 4 vCPUs (AMD EPYC)."]}